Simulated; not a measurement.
{"formula": "Zr2Ti2Zn", "space_group": "C2/c", "property": "magnetic moments under pressure", "method": {"name": "r²SCAN, from cells of slightly less and more volume with the shape and atoms relaxed, at 0 K", "program": "dft", "known_error": "In our tests of r²SCAN on three strongly magnetic metals, the net moment's fall with pressure was within 12% of the measured one in two of them, but three times too small in YFe₂, and in 29 crystals whose d ln m/d ln V was 1 or more, another meta-GGA found no magnetic order in half, and typically differed by a factor of two in the rest."}, "notes": ["The remaining notes are on the crystal's structure and ground state.", "r²SCAN can give a metal moments that are too large, or that the real one lacks, and can choose the wrong order."], "values": {"log_moment_slope_with_log_volume": 2.8, "hydrostatic_bulk_modulus_GPa": 95.1}, "structure": {"cell": {"a": 10.082, "b": 5.391, "c": 7.455, "beta": 111.06}, "sites": [["Zr", "8f", 0.2186, 0.1066, 0.166], ["Ti", "8f", 0.0746, 0.3211, 0.4398], ["Zn", "4e", 0, 0.8265, 0.25]], "relaxed_in": "r²SCAN", "starting_structure": "a calculated one from the Alexandria database"}, "ground_state": {"method": "r²SCAN", "program": "dft", "energy_above_hull_meV_per_atom": 54, "magnetic_order": "antiferromagnetic"}, "notes_on_the_results": {"notes": ["With 2% less and more volume (steps of 0.02 in ln V), and the shape and atoms relaxed, in the same magnetic order, the pressure changes by +1.98 and −1.83 GPa, which is a bulk modulus of 95.1 GPa. Each 1% of volume changes a by 0.22%, b by 0.44% and c by 0.31%, and the angles too.", "The integral of the spin density's size, which is 0.48 μB per atom, changes by −5.62% when squeezed and by +5.57% when stretched, so d ln m/d ln V is 2.80."]}, "run_times": {"this_property": ["r²SCAN relaxation in a fixed cell, 9 runs (20 atoms, 240 k-points, spin-polarised): from 66 s (4 steps) to 2.1 min (5 steps) on 16 vCPUs (Intel Xeon), summing to 13 min."]}}